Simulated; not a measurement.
{"material": "amorphous SiO₂/largely crystalline HfO₂ with an oxide layer of 50% La and 50% Pr", "family": "dipole layers between amorphous silica and largely crystalline hafnia", "design": {"dopant": "Pr", "codopant": "La", "share": 50}, "added_cations_1e14_per_cm2": {"La": 3.63, "Pr": 3.63}, "method": "Learned potentials made this structure. NEP89 quenched the two films, and PET-MAD relaxed them, and then, with every mass set to 25 u, melted the middle of the stack at 5000 K, held it at 3200 K for 4.5 ps, cooled it to 1400 K in 9 ps and then to 100 K, and relaxed it. r²SCAN in our DFT code at 500 eV (PAW, Γ point, dipole correction) then relaxed it for up to 12 steps, towards 0.12 eV/Å. Atoms tagged 0 stayed where the potentials put them, and those tagged 2 moved as one body. The undoped stacks' and crystalline oxides' values were calculated beforehand in our DFT code, with the same PAW files. A threshold shift is the vacuum step of a blank, which is the same stack with a layer of HfO₂, less this stack's. The learned potential is poor for open 4f shells, so it melted La in place of Pr, and only the DFT relaxation tells the two apart. There Pr is trivalent, with its 4f electrons held in the core, so their levels are left out of the gap.", "check_against_measurements": "This method missed its check: for six elements, differences between mean shifts were 0.32 V off, where 0.25 was allowed and predicting no change gives 0.44. That supports a large change's direction, and not its size. The other quantities are unchecked. No measured shift was compared for Pr.", "limits": "There is no silicon channel, gate metal or fixed charge, and the layer was put at the interface by hand. The potentials have no explicit long-range electrostatics. PET-MAD's energies favour large dipoles more than r²SCAN's do, so it probably exaggerates differences between layers. The slab's free faces can set its gap. The melt's height is fixed by an assumed volume for each oxide, which the added thickness mostly repeats.", "note": "This is one small glass. Its step scatters from glass to glass by 0.6 to 1.2 V, depending on the layer, so only the mean of many is a prediction. A state's shares are as our DFT code divides it among the atoms, and another division would give other shares.", "caution": "Some of these results are doubtful; see the notes after them.", "zero_of_the_shifts": "The blank only adds HfO₂ to HfO₂, which should shift nothing, yet its vacuum step lies 0.26 ± 0.05 V from that of the stack with no layer, for an unknown cause. So the zero of these shifts is unsure by about that much, and those from the blank were mostly more negative than the measured ones.", "threshold_shift_of_all_cells_V": {"mean": -0.665, "standard_error": 0.074, "cells": 126, "mean_from_the_stack_with_no_layer": -0.4}, "r2SCAN": {"vacuum_step_hafnia_less_silica_eV": -1.528, "slab_gap_eV": 3.809, "highest_filled_state_shares": {"O": 0.94, "Si": 0.01, "Hf": 0.02, "La": 0.01, "Pr": 0.02}, "lowest_empty_state_shares": {"O": 0.46, "Si": 0.0, "Hf": 0.52, "La": 0.02, "Pr": 0.0}, "threshold_shift_V": -0.089, "largest_force_left_eV_per_angstrom": 0.226, "dopants": {"La": {"effective_coordination_number": 5.23, "oxygen_bond_angstrom": 2.423, "share_of_its_oxygens_on_Si": 0.17, "share_of_its_oxygens_on_Hf": 0.92}, "Pr": {"effective_coordination_number": 5.62, "oxygen_bond_angstrom": 2.421, "share_of_its_oxygens_on_Si": 0.52, "share_of_its_oxygens_on_Hf": 0.57}}, "Si_O_Si_bridges": 42, "oxygens_on_one_Si": 12, "O_O_bonds": 0}, "structure_from_the_learned_potentials": {"cell_angstrom": [10.5, 10.5, 29.0], "elements": "O O O O Si O Si O O O O O Si O O Si Si Si O Si Si O O O Si O Si O O Si O O O Si O O O O O Si Si O O Si O O O O O Si Si O O O O O O Si Si O Si O O O Si Si O O Si O O Si O O Hf Hf O O O O O O O O O Hf Hf O Hf O Hf Hf Hf Hf O O Hf O Hf O O O O O O O O Hf Hf O Hf Hf Hf O O O Hf O O O O O O Hf O Hf O O O O O O Hf Hf O O O Hf O O O O Hf Hf O O La O O O O O O Pr La O Pr La La O O O Pr Pr", "tags": "10110000110111101011100100001110110111110001000101110100000011100101001011211212112221121211122221221211121222221122222121121111121221211112221211111111111111111111", "positions_angstrom": [[1.35, 7.047, 12.251], [8.443, 6.073, 7.594], [7.128, 1.634, 11.004], [5.323, 10.174, 11.604], [9.724, 2.888, 8.076], [2.887, 0.908, 7.78], [4.263, 3.494, 6.748], [10.034, 6.24, 5.584], [0.642, 8.916, 9.966], [2.765, 10.37, 11.933], [4.219, 4.968, 6.081], [8.304, 6.23, 10.223], [3.583, 1.78, 8.983], [3.219, 5.234, 12.85], [1.058, 4.575, 11.434], [7.697, 0.242, 5.605], [2.747, 1.552, 11.868], [8.454, 5.959, 5.961], [9.418, 0.482, 11.537], [2.153, 5.754, 11.726], [3.247, 4.927, 14.431], [3.634, 6.554, 7.943], [2.22, 6.694, 5.778], [9.378, 3.065, 11.524], [1.938, 1.7, 6.694], [7.77, 4.581, 5.371], [6.352, 8.117, 5.865], [4.83, 7.526, 5.721], [5.567, 6.444, 9.763], [6.062, 0.494, 10.432], [7.268, 4.357, 9.294], [3.028, 2.708, 5.992], [8.89, 8.745, 8.737], [8.632, 5.231, 8.926], [8.655, 2.882, 6.888], [9.186, 1.857, 9.226], [7.972, 9.239, 12.678], [6.366, 5.063, 11.866], [2.633, 1.908, 10.27], [8.785, 1.755, 10.78], [7.491, 9.409, 8.248], [9.236, 10.458, 5.162], [0.541, 7.594, 7.679], [3.948, 9.256, 11.592], [6.641, 9.567, 5.133], [3.904, 3.24, 8.34], [10.012, 4.357, 8.71], [6.872, 9.873, 9.636], [6.643, 8.289, 7.448], [4.004, 6.897, 9.516], [6.721, 5.493, 10.394], [4.062, 8.251, 12.84], [7.672, 0.173, 7.24], [3.876, 8.431, 10.144], [0.144, 10.117, 7.447], [0.609, 8.67, 5.278], [5.844, 3.1, 6.577], [0.024, 8.908, 8.527], [0.727, 7.261, 6.079], [7.322, 1.73, 5.053], [0.299, 3.425, 12.282], [8.395, 1.008, 14.004], [2.991, 5.975, 10.369], [1.306, 0.767, 5.522], [0.179, 10.134, 5.816], [9.066, 10.367, 13.043], [0.671, 2.4, 7.494], [10.344, 3.944, 13.733], [3.73, 6.478, 6.345], [7.495, 7.1, 5.319], [5.002, 1.148, 9.428], [7.357, 3.101, 5.96], [8.338, 6.553, 16.247], [2.278, 9.124, 19.257], [7.379, 7.009, 23.519], [3.873, 2.933, 16.326], [0.408, 6.831, 15.166], [8.527, 1.76, 23.946], [5.028, 1.795, 20.3], [8.853, 3.511, 22.134], [8.146, 10.167, 17.025], [2.508, 4.181, 17.413], [3.277, 5.256, 23.944], [0.879, 3.507, 21.941], [0.84, 8.759, 23.899], [7.224, 0.731, 15.65], [8.822, 1.17, 18.444], [8.528, 8.758, 23.947], [5.836, 10.478, 19.776], [6.128, 3.512, 21.934], [2.871, 10.403, 17.698], [0.869, 0.12, 19.866], [1.346, 5.753, 16.709], [7.379, 3.509, 23.52], [3.283, 8.763, 23.943], [6.087, 8.761, 23.888], [4.719, 8.762, 22.413], [7.728, 10.311, 19.481], [9.971, 8.76, 22.424], [3.282, 1.76, 23.943], [6.165, 9.507, 15.32], [3.598, 3.509, 22.126], [8.626, 6.686, 13.198], [3.134, 9.002, 16.27], [6.833, 5.406, 19.074], [3.603, 7.01, 22.134], [2.586, 1.406, 16.393], [4.718, 1.761, 22.413], [7.382, 0.008, 23.52], [0.838, 1.761, 23.901], [9.97, 1.76, 22.426], [2.132, 3.508, 23.524], [5.066, 8.336, 16.764], [10.424, 9.649, 13.542], [8.851, 7.013, 22.128], [6.082, 5.26, 23.891], [2.132, 7.009, 23.524], [6.129, 7.008, 21.932], [0.881, 7.012, 21.94], [2.368, 1.275, 19.249], [3.602, 0.012, 22.127], [5.672, 2.016, 15.58], [6.527, 8.005, 18.191], [2.137, 0.009, 23.525], [0.147, 0.15, 17.995], [1.331, 7.402, 19.785], [2.832, 6.222, 15.294], [4.135, 7.023, 18.164], [4.829, 10.326, 17.965], [0.834, 5.264, 23.892], [4.574, 5.124, 20.339], [8.525, 5.262, 23.943], [4.716, 5.259, 22.415], [5.475, 6.882, 19.568], [6.086, 1.762, 23.887], [4.99, 8.759, 20.354], [1.283, 5.438, 19.834], [6.069, 3.596, 19.698], [10.301, 8.679, 20.229], [8.855, 0.009, 22.134], [0.881, 0.008, 21.944], [6.13, 0.009, 21.934], [9.288, 5.616, 14.706], [9.966, 5.263, 22.419], [10.019, 1.578, 20.207], [7.569, 2.589, 19.069], [6.436, 7.75, 13.621], [10.378, 4.5, 16.349], [8.693, 2.053, 16.59], [5.59, 6.89, 15.56], [4.047, 2.196, 12.541], [4.716, 4.367, 14.922], [1.296, 2.118, 12.481], [9.719, 7.906, 11.494], [0.297, 2.422, 15.555], [0.616, 7.186, 17.94], [1.906, 8.348, 14.22], [2.559, 3.659, 19.707], [8.84, 8.209, 17.856], [4.975, 3.434, 17.979], [2.385, 3.636, 14.899], [7.623, 4.352, 14.669], [6.11, 3.203, 13.248], [6.629, 5.017, 16.6]]}, "structure_after_r2SCAN": {"cell_angstrom": [10.5, 10.5, 29.0], "elements": "O O O O Si O Si O O O O O Si O O Si Si Si O Si Si O O O Si O Si O O Si O O O Si O O O O O Si Si O O Si O O O O O Si Si O O O O O O Si Si O Si O O O Si Si O O Si O O Si O O Hf Hf O O O O O O O O O Hf Hf O Hf O Hf Hf Hf Hf O O Hf O Hf O O O O O O O O Hf Hf O Hf Hf Hf O O O Hf O O O O O O Hf O Hf O O O O O O Hf Hf O O O Hf O O O O Hf Hf O O La O O O O O O Pr La O Pr La La O O O Pr Pr", "tags": "10110000110111101011100100001110110111110001000101110100000011100101001011211212112221121211122221221211121222221122222121121111121221211112221211111111111111111111", "positions_angstrom": [[1.317, 6.861, 12.221], [8.443, 6.073, 7.594], [7.11, 1.571, 11.039], [5.311, 10.063, 11.612], [9.724, 2.888, 8.076], [2.887, 0.908, 7.78], [4.263, 3.494, 6.748], [10.034, 6.24, 5.584], [0.644, 8.885, 9.961], [2.734, 10.331, 11.828], [4.219, 4.968, 6.081], [8.278, 6.182, 10.214], [3.564, 1.785, 8.988], [3.223, 5.086, 12.786], [1.06, 4.425, 11.372], [7.697, 0.242, 5.605], [2.714, 1.497, 11.816], [8.454, 5.959, 5.961], [9.45, 0.432, 11.471], [2.152, 5.601, 11.668], [3.212, 4.679, 14.345], [3.634, 6.554, 7.943], [2.22, 6.694, 5.778], [9.338, 3.012, 11.534], [1.938, 1.7, 6.694], [7.77, 4.581, 5.371], [6.352, 8.117, 5.865], [4.83, 7.526, 5.721], [5.56, 6.426, 9.762], [6.022, 0.442, 10.458], [7.243, 4.324, 9.249], [3.028, 2.708, 5.992], [8.886, 8.744, 8.728], [8.612, 5.203, 8.906], [8.655, 2.882, 6.888], [9.155, 1.86, 9.214], [8.017, 9.113, 12.491], [6.34, 5.005, 11.833], [2.577, 1.931, 10.238], [8.772, 1.704, 10.769], [7.491, 9.409, 8.248], [9.236, 10.458, 5.162], [0.541, 7.594, 7.679], [3.889, 9.201, 11.56], [6.641, 9.567, 5.133], [3.904, 3.24, 8.34], [10.012, 4.357, 8.71], [6.834, 9.863, 9.615], [6.643, 8.289, 7.448], [3.99, 6.864, 9.509], [6.694, 5.439, 10.363], [3.952, 8.168, 12.786], [7.672, 0.173, 7.24], [3.848, 8.392, 10.108], [0.144, 10.117, 7.447], [0.609, 8.67, 5.278], [5.844, 3.1, 6.577], [0.024, 8.908, 8.527], [0.727, 7.261, 6.079], [7.322, 1.73, 5.053], [0.287, 3.316, 12.265], [8.509, 0.79, 13.972], [2.992, 5.898, 10.331], [1.306, 0.767, 5.522], [0.179, 10.134, 5.816], [9.127, 10.207, 12.921], [0.671, 2.4, 7.494], [10.368, 3.836, 13.724], [3.73, 6.478, 6.345], [7.495, 7.1, 5.319], [4.96, 1.138, 9.485], [7.357, 3.101, 5.96], [8.272, 6.358, 16.168], [2.25, 8.888, 19.162], [7.265, 6.689, 23.346], [3.84, 2.592, 16.107], [0.369, 6.627, 15.198], [8.413, 1.44, 23.774], [4.695, 1.515, 20.17], [8.739, 3.191, 21.961], [7.888, 9.884, 16.917], [2.373, 3.74, 17.21], [3.163, 4.936, 23.772], [0.766, 3.187, 21.768], [0.726, 8.439, 23.727], [7.194, 0.514, 15.5], [8.649, 0.747, 18.348], [8.414, 8.438, 23.774], [5.878, 10.276, 19.649], [6.014, 3.192, 21.762], [2.903, 10.109, 17.595], [0.723, -0.217, 19.687], [1.318, 5.512, 16.75], [7.266, 3.19, 23.348], [3.169, 8.443, 23.771], [5.973, 8.441, 23.716], [4.605, 8.442, 22.241], [7.712, 9.669, 19.361], [9.857, 8.44, 22.252], [3.168, 1.44, 23.77], [6.097, 9.305, 15.119], [3.485, 3.19, 21.953], [8.587, 6.538, 13.167], [3.108, 8.721, 16.159], [6.764, 4.953, 18.944], [3.489, 6.69, 21.961], [2.579, 1.051, 16.222], [4.604, 1.442, 22.241], [7.268, -0.312, 23.348], [0.724, 1.441, 23.729], [9.856, 1.441, 22.253], [2.018, 3.188, 23.351], [5.064, 8.121, 16.548], [10.451, 9.399, 13.382], [8.738, 6.693, 21.956], [5.968, 4.94, 23.718], [2.018, 6.69, 23.352], [6.015, 6.688, 21.76], [0.767, 6.692, 21.767], [2.122, 0.996, 18.963], [3.488, -0.308, 21.954], [5.639, 1.755, 15.356], [6.445, 7.449, 17.905], [2.023, -0.311, 23.353], [-0.126, -0.35, 17.9], [1.35, 7.135, 19.65], [2.743, 5.91, 15.264], [3.998, 6.734, 18.024], [4.846, 10.026, 17.846], [0.721, 4.944, 23.72], [4.479, 4.783, 20.159], [8.411, 4.942, 23.771], [4.602, 4.939, 22.243], [5.373, 6.583, 19.383], [5.972, 1.442, 23.715], [4.981, 8.461, 20.168], [1.334, 5.182, 19.381], [5.896, 3.234, 19.518], [10.268, 8.349, 20.113], [8.741, -0.31, 21.962], [0.767, -0.311, 21.772], [6.016, -0.311, 21.762], [9.239, 5.454, 14.668], [9.852, 4.943, 22.247], [9.873, 1.264, 20.032], [7.052, 1.666, 19.144], [6.405, 7.629, 13.388], [10.31, 4.322, 16.354], [8.613, 1.786, 16.614], [5.473, 6.712, 15.278], [4.035, 2.109, 12.471], [4.693, 4.148, 14.829], [1.252, 1.996, 12.443], [9.763, 7.742, 11.463], [0.289, 2.295, 15.572], [0.579, 7.062, 17.842], [1.858, 8.092, 14.193], [2.487, 3.274, 19.511], [8.811, 7.952, 17.792], [4.899, 3.127, 17.781], [2.4, 3.321, 14.699], [7.606, 4.138, 14.645], [6.1, 3.09, 13.17], [6.465, 4.958, 16.469]]}, "notes_on_the_results": {"known_limit": "Where our DFT code holds a lanthanide's 4f shell in the core, it uses pslibrary's PAW files with an added f projector. That projector was set by agreement with VASP, so a repeat in VASP isn't wholly independent. "}, "run_times": ["melt and quench of 2 cells with the learned potential PET-MAD, 64 runs (164 atoms): 2,612 to 6,873 s each on 4 vCPUs (AMD EPYC, Intel Xeon).", "r²SCAN relaxation in our DFT code, 126 runs (164 atoms): 172 to 1,145 s each on 16 vCPUs (AMD EPYC, Intel Xeon).", "HSE06 single point in our DFT code, 4 runs (164 atoms): 485 to 807 s each on 16 vCPUs (AMD EPYC, Intel Xeon)."]}